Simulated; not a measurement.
{"property": "migration barrier of a dopant or an impurity", "host": "Al2O3", "host_structure": "corundum", "guest": "He", "defect": "interstitial He", "charge": 0, "unpaired_electrons": 0, "choice_of_charge": "Only this charge was tried. It needn't be the stable one at a given Fermi level.", "definition": "The highest point of the lowest path that was found on which the guest can travel without end in at least one direction, counted from the defect's lowest form (a form is a relaxed local minimum), at a fixed charge and spin. As for diffusion in equilibrium, the path needn't pass through that form, though a guest that starts there has to get out of it first. The guest may take a host atom's site while that atom stays beside it (within 3.3 Å for the lowest form, unless the path has a lower one, and about 4.7 Å on the way, or 0.3 Å more in the larger cell). It leaves out the energy to form the defect, and any trapping at others.", "method": "Plane-wave PAW DFT in our DFT code, on the host's r²SCAN lattice, with the supercell fixed and all atoms free. Forms were relaxed from many starts and joined by climbing-image elastic bands, in r²SCAN at 420 eV, in 80 sites with one mean-value k-point. The search then went on from its low forms and hops in 270 sites with the Γ point. In all it took 55 relaxations and 26 bands in r²SCAN. r²SCAN's barrier is from single points on the deciding structures, at 520 eV with one mean-value k-point. HSE06's adds to each of those the change from r²SCAN to HSE06 in the 80-site cell, where both relaxed the forms and the bands. HSE06 had no search of its own. The barrier has no spin polarisation. Single points at 420 eV, with the searches' k-points, then tested the lowest form and the highest saddle against r²SCAN's triplet and, if that lay under 2.5 eV above, against a start with opposite spins. Warnings about magnetism can come from those. There is no zero-point, thermal, spin–orbit or added dispersion term.", "known_errors": "Against measured barriers of interstitials, r²SCAN missed 13 in covalent semiconductors, mostly silicon, by 0.11 eV on average (at worst 0.75 too low); 5 of H, Li and He in TiO₂, SnO₂ and In₂O₃ by 0.42 eV on average (at worst 1.15 too low); and 10 loosely measured ones, most in nitrides, by 0.43 eV on average (at worst 1.15 too low). HSE06 did about as well. None was of a halogen or in HfO₂, ZrO₂ or Al₂O₃, and a measured barrier can include trapping or be along a harder direction. The search can miss a lower form or path. A second one, with other random starts and twice the effort, moved 3 of 97 barriers by over 0.1 eV. VASP, on the same structures, came within 0.02 eV of 18 r²SCAN barriers of closed-shell defects in hosts with a gap, on average, and 0.11 at worst.", "migration_barrier_eV": {"r2SCAN": 2.35, "HSE06": 2.31}, "r2SCAN_barrier_is_for_travel": "in all three dimensions", "directions": {"about": "These are r²SCAN's as relaxed, and those by extent count from form A. Directions and planes are in the conventional cell, and stand for their equivalents, which together may span more dimensions than one path does. All but the lowest had a lighter search, and so are upper bounds.", "r2SCAN_barriers_by_extent_of_travel_eV": {"in all three dimensions": 2.35}}, "path": {"about": "Structures and energies here are r²SCAN's as relaxed, before the final single points, and energies count from form A. A letter stands for all of a form's copies by symmetry, and a hop may be taken either way. Up to five of the lowest forms are listed, with those on the path. Other atoms than those named may lie well off their sites.", "forms": {"A": {"r2SCAN_energy_eV": 0.0, "is": "He between the sites. Nearest to the guest are 2 Al at 1.98 Å and 6 O at 2.03 Å."}, "B": {"r2SCAN_energy_eV": 1.99, "is": "He on a site of Al, with a displaced Al atom 1.7 Å from it. Nearest to the guest are 1 Al at 1.72 Å and 6 O at 2.01 to 2.07 Å."}}, "hops": [{"hop": 1, "between": ["A", "A"], "largest_moves": "He by 3.5 Å", "r2SCAN_energies_along_it_eV": [0.0, 0.55, 1.65, 2.18, 2.35, 2.19, 1.66, 0.56, 0.0], "is_the_highest": true}], "a_sequence_of_hops_that_repeats": [1], "at_the_highest_saddle": "Nearest to the guest are 3 O at 1.75 to 1.77 Å, 2 Al at 1.80 Å and 2 O at 2.13 Å."}, "r2SCAN_as_relaxed_by_sites_in_the_supercell_eV": {"80": 2.37, "270": 2.35, "80, for the larger cell's form and saddle": 2.37}, "structures": {"about": "The cells are the host's r²SCAN ones. The atoms are those within 4.5 Å of the guest, in Å from it, as r²SCAN relaxed them. The saddle needn't lie beside the lowest form.", "space_group": "R-3c (167)", "conventional_cell_ang": [[4.759, 0.0, 0.0], [-2.379, 4.121, 0.0], [0.0, 0.0, 12.995]], "supercell_ang": [[-7.138, -12.364, 0.0], [-7.138, 12.364, 0.0], [0.0, -8.242, -12.995]], "lowest_form": ["He 0.00 0.00 0.00", "Al 0.00 0.00 1.98", "Al 0.00 0.00 -1.98", "O -1.68 -0.10 -1.12", "O 0.93 -1.41 -1.12", "O -0.75 -1.51 1.12", "O 0.75 1.51 -1.12", "O 1.69 0.11 1.12", "O -0.93 1.41 1.12", "Al 0.00 -2.76 -0.24", "Al 0.00 2.76 0.24", "Al -2.39 1.38 -0.24", "Al 2.39 -1.38 0.24", "Al -2.39 -1.38 0.24", "Al 2.39 1.38 -0.24", "O -1.65 -2.63 -1.08", "O 1.46 -2.74 1.08", "O -3.11 0.11 1.08", "O -1.46 2.75 -1.08", "O 3.11 -0.11 -1.08", "O 1.65 2.63 1.08", "O 1.46 0.00 -3.26", "O -0.73 -1.26 -3.26", "O 0.73 -1.27 3.26", "O -0.73 1.27 -3.26", "O 0.73 1.26 3.26", "O -1.46 0.00 3.26", "Al -2.39 -1.37 -2.41", "Al 2.38 -1.38 -2.41", "Al -0.01 -2.75 2.41", "Al -2.38 1.38 2.41", "Al 0.01 2.75 -2.41", "Al 2.39 1.37 2.41", "O -3.85 -1.38 -1.08", "O -0.73 -4.02 1.08", "O 3.12 -2.64 -1.08", "O -3.12 2.64 1.08", "O 0.73 4.02 -1.08", "O 3.85 1.38 1.08", "O 0.73 -4.24 -1.08", "O -3.31 -2.75 1.08", "O 3.31 2.75 -1.08", "O 4.04 -1.49 1.08", "O -4.04 1.49 -1.08", "O -0.73 4.24 1.08"], "highest_saddle": ["He 0.00 0.00 0.00", "O -0.87 1.51 0.00", "O 1.75 -0.29 0.06", "O -0.62 -1.66 -0.06", "Al -1.56 -0.14 -0.88", "Al 0.90 1.28 0.88", "O -0.05 -0.14 -2.13", "O 0.15 -0.03 2.13", "Al 0.90 -1.56 -1.33", "Al 0.90 -1.56 1.33", "O 1.80 2.62 0.00", "O -3.16 -0.25 0.00", "O 1.62 -2.80 0.00", "O -2.24 1.13 -2.17", "O 0.14 2.51 2.17", "Al -1.53 2.64 -1.32", "Al -1.52 2.64 1.32", "Al 0.87 1.24 -2.99", "Al -1.51 -0.14 2.99", "Al 3.30 -0.15 -0.84", "Al -1.52 -2.93 0.84", "O -2.25 -1.40 -2.18", "O 2.34 1.25 2.18", "O 0.14 2.73 -2.17", "O -2.43 1.24 2.17", "O 2.53 1.12 -2.16", "O -2.23 -1.63 2.16", "O 2.53 -1.42 -2.17", "O -0.04 -2.90 2.17", "O 0.16 -3.02 -2.18", "O 2.54 -1.64 2.18", "Al -1.51 -0.14 -3.50", "Al 0.88 1.24 3.50", "O -0.79 3.94 -0.01", "O -3.02 2.65 0.01", "Al 0.86 3.99 -0.84", "Al -3.89 1.25 0.84", "O 4.00 1.35 0.00", "O -3.17 -2.78 0.00", "Al 3.25 2.61 -1.33", "Al -3.88 -1.51 1.33", "Al 3.27 2.62 1.33", "Al -3.90 -1.53 -1.33", "Al -1.50 -2.89 -3.01", "Al 3.26 -0.14 3.01", "Al 0.87 -4.28 -0.84", "Al 3.27 -2.89 0.84", "O 4.21 -1.53 0.00", "O -0.78 -4.41 0.00"]}, "warnings_in_any_run_including_those_set_aside": {"cutoff_below_recommended": "The cutoff of 420 eV is below the recommended 700 eV.", "neb_end_point": "The last end point is at least 1.500 eV higher than another geometry on the same side of the energy maximum, so the barrier from this end point is underestimated.", "lost_moment": "An atom or the cell lost its initial magnetic moment."}, "run_times": ["a first look at one charge, with several r²SCAN relaxations side by side, in our DFT code (81 atoms): 83 s on 16 vCPUs (AMD EPYC).", "a stretch of the search, which is many r²SCAN relaxations and elastic bands, in our DFT code, 3 runs (81 to 271 atoms): 501 to 1,144 s each on 16 vCPUs (AMD EPYC).", "r²SCAN single point, in our DFT code, 2 runs (81 atoms): 12 s each on 16 vCPUs (AMD EPYC).", "r²SCAN single point, at the higher cutoff and on the finer mesh, in our DFT code, 2 runs (271 atoms): 47 to 55 s each on 16 vCPUs (AMD EPYC).", "relaxations in r²SCAN and then in HSE06, in our DFT code (81 atoms): 72 s on 16 vCPUs (AMD EPYC).", "elastic bands in r²SCAN and then in HSE06, with their ends' relaxations, in our DFT code (81 atoms): 338 s on 16 vCPUs (AMD EPYC).", "HSE06 single point, in our DFT code (81 atoms): 60 s on 16 vCPUs (AMD EPYC).", "r²SCAN single points that test a closed shell against spin-polarised states, in our DFT code, 3 runs (81 to 271 atoms): 31 to 100 s each on 16 vCPUs (AMD EPYC)."]}